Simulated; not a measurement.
{"formula": "La7Y", "space_group": "Fm-3m", "property": "orbital make-up of the electronic states", "method": {"name": "r²SCAN, with Löwdin's projections of the states", "program": "our DFT code", "known_error": "In our tests on 61 crystals, our DFT code and VASP agreed within 0.05 eV on a centre and 1 point on a share nine times in ten, but another choice of orbitals often changes a share by 10 to 60% of itself, and typically moves a centre by 0.1 eV, or by 0.3 for an early metal's d and 0.7 for a metal's p."}, "notes": ["Our DFT code projects the states on free atoms' orbitals, made orthogonal by Löwdin's method, and our own script averages over energy, so counts and shares are approximate.", "A shell's centre is the mean energy of the middle 80% of its filled states, over all its element's atoms, and its marks are the means around their 10% and 90% points. Its count includes its share of the bonds, so a formally empty shell has one too.", "Energies are from the Fermi level, and states are counted down to −12 eV, or −17 for La 5d and Y 4d. A shell may have gaps between its marks, so its centre is a mean and needn't be a level. Weight in a distant band can pull a mark far out, and the centre too.", "Densities of states are of both spins, and are converged to about 5%, except beside narrow peaks and in dips. Those at the Fermi level are averaged over about 0.1 eV, so beside a steep edge they take in its tail.", "The rest of the states lies in shells that aren't named, such as most elements' outer s, or in no orbital, as between the atoms. Most metals' empty p shells aren't projected on, so their neighbours' counts and shares take in part of that weight.", "The d shells of La and Y are wide enough to take in part of the neighbours' states, so their weight in the filled states and at the Fermi level can be too high.", "The f shell of La is empty in the free atom, so its count is mixed in from other states, and its weight in the filled states and at the Fermi level depends much on the projection."], "values": {"filled_shells": {"La 5d": {"electrons_per_atom": 2.4, "centre_eV": -0.91, "lower_mark_eV": -1.7, "upper_mark_eV": -0.2}, "La 4f": {"electrons_per_atom": 0.1, "centre_eV": -0.56, "lower_mark_eV": -1.3, "upper_mark_eV": -0.1}, "Y 4d": {"electrons_per_atom": 1.7, "centre_eV": -0.85, "lower_mark_eV": -1.5, "upper_mark_eV": -0.2}}, "states_at_the_fermi_level_per_eV_per_atom": 1.64, "mean_states_per_eV_per_atom_in_ranges_from_the_fermi_level": {"−1.5 to 0 eV": 1.56, "−0.3 to 0 eV": 1.29, "0 to 0.3 eV": 1.65, "0 to 1.5 eV": 1.72}, "shares_at_the_fermi_level_percent": {"La 5d": 71, "Y 4d": 13, "La 4f": 8, "the rest": 8}, "states_at_the_fermi_level_per_eV_per_atom_of_its_element": {"La 5d": 1.34, "La 4f": 0.15, "Y 4d": 1.72}}, "structure": {"cell": {"a": 10.539}, "sites": [["La", "4a", 0, 0, 0], ["La", "24d", 0, 0.25, 0.25], ["Y", "4b", 0.5, 0.5, 0.5]], "relaxed_in": "r²SCAN", "starting_structure": "a calculated one from the Alexandria database"}, "ground_state": {"method": "r²SCAN", "program": "our DFT code", "energy_above_hull_meV_per_atom": 16, "magnetic_order": "none"}, "notes_on_the_results": {"notes": ["Within 1.5 eV of the Fermi level the density of states, per eV and atom and averaged over about 0.1 eV, is highest (2.00) at +1.10 eV. Within 1.5 eV of the Fermi level it is lowest (1.12) at −0.25 eV.", "The remaining notes are on the crystal's structure and ground state.", "An estimate puts this formula's other structure higher. It rests on a stored DFT result in our DFT code's r²SCAN+rVV10, shifted by a fit to the scale of our DFT code's r²SCAN. Only the shift depends on a structure that a learned potential relaxed."]}, "run_times": {"this_property": ["Our DFT code, r²SCAN single point with density of states (8 atoms, 6×6×6 k-mesh, 11×11×11 k-mesh for the density of states): 30 s on 4 vCPUs (AMD EPYC)."]}}